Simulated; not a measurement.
{"formula": "TiMo4", "space_group": "R-3m", "property": "optical response and colour of a metal", "method": {"name": "r²SCAN", "program": "dft", "known_error": "In our tests on 21 metals, its reflectance near 633 nm missed the measured one by 4 percentage points in the median, but by 19 to 28 in copper, TiN and AuAl₂, and in an earlier test by 38 in VN."}, "notes": ["The spectrum is that of independent particles, without local fields or spin–orbit coupling. The free electrons' damping isn't calculated, but taken as 0.1 eV. The transitions between bands are smeared by 0.1 eV, and their lifetimes, which would smooth peaks and dips, are left out.", "A reflectance is a flat surface's at normal incidence, and the colour is that of its mirror reflection in daylight. They and ε are means over polarisations. The film is free-standing and has that mean ε, and the sunlight is AM1.5G. The sphere is far smaller than the wavelength, and a value for a range is a mean over photon energy.", "The lowest plasmon is taken as the first energy at which ε₁ rises through zero with an ε₂ under 2, or under 5 if that zero is sharp. The strongest peak of energy loss can lie far higher. Over 8 eV ε₁ often grazes zero, so the plasmon can be many eV wide, and another zero could have counted. Its energy hasn't been tested against measurement."], "values": {"unscreened_plasma_energy_of_free_electrons_eV": 5.78, "least_unscreened_plasma_energy_over_polarisations_eV": 4.95, "polarisation_of_plasmon_and_onset": "across c", "lowest_plasmon_eV": 11.14, "interband_onset_eV": null, "reflectance_percent": {"450 nm": 60, "550 nm": 61, "633 nm": 61, "650 nm": 62}, "permittivity_at_633_nm": {"ε1": -1.3, "ε2": 30}, "interband_ε2": {"0.5 eV": 93, "0.75 eV": 58, "1 eV": 54, "1.25 eV": 52, "1.5 eV": 40, "2 eV": 30, "3 eV": 22, "5 eV": 17}, "plasmonic_quality_−ε1/ε2_at_633_nm": 0.04, "colour_CIELAB": {"L*": 82, "a*": -1, "b*": 1, "C*": 1}, "sunlight_absorbed_by_an_opaque_piece_percent": 34, "daylight_through_a_10_nm_film_percent": 14, "width_of_hyperbolic_range_eV": 0.0, "absorption_of_a_small_sphere_in_water_um2_per_um3": {"400 to 700 nm": 9.7, "700 to 1350 nm": 3.2}, "mean_interband_ε2_from_800_to_2500_nm": 56}, "structure": {"cell": {"a": 4.44, "c": 13.709}, "sites": [["Ti", "3a", 0, 0, 0], ["Mo", "6c", 0, 0, 0.2041], ["Mo", "6c", 0, 0, 0.4018]], "relaxed_in": "r²SCAN", "starting_structure": "a calculated one from the Open Quantum Materials Database"}, "ground_state": {"method": "r²SCAN", "program": "dft", "energy_above_hull_meV_per_atom": 0, "magnetic_order": "none"}, "notes_on_the_results": {"notes": ["The free electrons' plasma energy is 5.78 eV (6.2 across c and 4.9 along c). The plasmon is given for light polarised across c, where the crystal conducts best. That polarisation's ε₁ first rises through zero at 1.97 eV, but with an ε₂ of 29 that is too damped to count as a plasmon. The lowest zero that is sharp, or has little loss, is the plasmon at 11.14 eV.", "Up to 8 eV, the mean ε₂ of the transitions between bands has a local peak of 5.0 at 7.8 eV. For light polarised across c, the ε₂ of the transitions between bands is already over 1 at 0.3 eV, the lowest energy that is looked at, so no onset is given. A clear window, in which it stays under 1 just above the plasmon, is looked for only where the plasmon lies under 5 eV.", "At 633 nm, depending on the polarisation, it reflects 60% across c and 63% along c, a contrast of 3 points.", "The absorption of a small sphere of it in water has no strong, clear peak between 0.5 and 5 eV, but rises to 24 μm² per μm³ by 5 eV. The sphere's plasmon needs ε₁ near −3.5 and a small ε₂.", "From 0.93 eV to 1.22 eV, ε₁ is negative for one polarisation and positive for another, and that is the widest of several such stretches. But to count as hyperbolic it has to be larger in size than ε₂ in both, and no such range is 0.05 eV wide. Within that stretch it comes nearest at 1.08 eV, where ε is −18 + 55i across c and 10 + 61i along c."]}, "run_times": {"this_property": ["r²SCAN single point with independent-particle optics (5 atoms, 800 k-points, 50 empty bands): 7.0 min on 4 vCPUs (AMD EPYC)."]}}